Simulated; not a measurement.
{"formula": "GdThPd2", "space_group": "Amm2", "property": "electric field gradients and quadrupole couplings", "method": {"name": "r²SCAN", "program": "our DFT code", "known_error": "In our tests on 74 crystals, none a known magnet or with a U, 83 quadrupole couplings lay typically 10% from the measured ones, but small ones can be far off, and in four salts with nearly degenerate d orbitals Fe's Mössbauer splittings were mostly 1.6 to 3 times too large."}, "notes": ["The gradients are for atoms at rest. Vzz is the tensor's principal value of largest size. A coupling is the size of eQVzz/h, for the isotope's tabulated quadrupole moment Q (Stone, IAEA, INDC(NDS)-0833, 2021). A site's number counts its element's sites in the structure's order.", "Spin–orbit coupling is left out, which can move the gradients at and beside Gd and Th. In our tests it moved some heavy elements' by next to nothing, and Bi's in Bi₂Se₃ by over half.", "The gradient at Gd is less sure than the known error says: in our tests on three metals, Gd's was 0.4 to 1.6 times the measured one.", "We haven't compared a gradient at Th with measurement, so the known error doesn't cover it.", "The gradients are those of the magnetic state, whose order, uneven filling of the orbitals or slight distortion can give a site a gradient or an asymmetry that the structure's symmetry forbids. Where it makes a site's atoms differ, the largest is given. An NQR line leaves out the hyperfine field of that order, which would split it.", "The remaining notes are on the crystal's structure and ground state.", "r²SCAN can choose the wrong magnetic order in a metal."], "caution": "Some of these results are doubtful; see the notes after them.", "structure": {"cell": {"a": 4.544, "b": 3.809, "c": 10.95}, "sites": [["Gd", "2a", 0, 0, 0], ["Th", "2b", 0.5, 0, 0.2724], ["Pd", "2a", 0, 0, 0.728], ["Pd", "2b", 0.5, 0, 0.5495]], "relaxed_in": "r²SCAN", "starting_structure": "a guess, made by putting other elements into another crystal's structure, and relaxing or resizing it with learned potentials"}, "values": {"sites": {"Gd": {"Vzz_1e21_V_per_m2": -3.85, "asymmetry": 0.07, "Vzz_axis": "along a", "isotope": "155Gd", "quadrupole_coupling_size_MHz": 118, "highest_NQR_line_MHz": 59.2}, "Th": {"Vzz_1e21_V_per_m2": -9.36, "asymmetry": 0.66, "isotope": "229Th", "quadrupole_coupling_size_MHz": 703, "highest_NQR_line_MHz": 197}, "Pd1": {"Vzz_1e21_V_per_m2": 9.42, "asymmetry": 0.74, "isotope": "105Pd", "quadrupole_coupling_size_MHz": 150, "highest_NQR_line_MHz": 41.5}, "Pd2": {"Vzz_1e21_V_per_m2": -5.21, "asymmetry": 0.47, "isotope": "105Pd", "quadrupole_coupling_size_MHz": 83.2, "highest_NQR_line_MHz": 24.0}}}, "ground_state": {"method": "r²SCAN", "program": "our DFT code", "energy_above_hull_meV_per_atom": 0, "magnetic_order": "ferromagnetic"}, "notes_on_the_results": {"notes": ["The gradient at Pd1 and Pd2 is what is left of large parts that cancel. In our repeats of gradients over 0.3 × 10²¹ V/m² that passed our other checks, our DFT code's and VASP's sizes differed by over a quarter at 3 of 36 sites of Pd and 12 of 55 of Pt.", "At Th, Pd1 and Pd2, a coarser mesh of k-points may change the gradient by up to a quarter, or by 0.04 × 10²¹ V/m² where it is small."]}, "run_times": {"this_property": ["Our DFT code, r²SCAN single point with electric field gradients, 2 runs (4 atoms, spin-polarised): 3.3 min (4,224 k-points) and 6.8 min (10,584 k-points) on 16 vCPUs (Intel Xeon)."]}}